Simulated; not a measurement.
{"formula": "Na6PdCl8", "space_group": "Fm-3m", "property": "effective masses", "method": {"name": "r²SCAN without spin–orbit coupling or phonons, as the bare bands' conductivity masses, averaged over each edge's carriers at 300 K", "program": "The DFT code and BoltzTraP2 26.3.1"}, "notes": ["The distance to the next band is the least at one k-point, among the states within 0.1 eV of the edge.", "The masses are averaged over magnetic domains.", "The moments are held in their order, which a real crystal may have lost at 300 K. Another order, even of nearly the same energy, can halve or double a heavy mass.", "The remaining notes are on the crystal's structure and ground state.", "r²SCAN can choose the wrong magnetic order, or give one to a crystal that really has none."], "caution": "Some of these results are doubtful; see the notes after them.", "structure": {"cell": {"a": 11.149}, "sites": [["Na", "24d", 0, 0.25, 0.25], ["Pd", "4a", 0, 0, 0], ["Cl", "8c", 0.25, 0.25, 0.25], ["Cl", "24e", 0.2296, 0, 0]], "relaxed_in": "r²SCAN", "starting_structure": "a calculated one from the Alexandria database"}, "values": {"electron_mass_mₑ": 3.9, "electron_density_of_states_mass_mₑ": 3.7, "effective_density_of_conduction_states_at_300_K_per_cm3": 1.8e+20, "distance_to_the_next_conduction_band_of_its_spin_eV": 0.05, "hole_mass_mₑ": 3.8, "hole_density_of_states_mass_mₑ": 4.3, "effective_density_of_valence_states_at_300_K_per_cm3": 2.2e+20, "distance_to_the_next_valence_band_of_its_spin_eV": 0.04}, "ground_state": {"method": "r²SCAN", "program": "dft", "energy_above_hull_meV_per_atom": 15, "magnetic_order": "antiferromagnetic"}, "notes_on_the_results": {"notes": ["The gap of these bands, 1.40 eV, is well under HSE06's, 2.59, so their edges may be other states than the real ones, or have other shapes.", "The magnetic cell is twice as large as the crystal's primitive cell. That folds the bands, so the next band can be the same one, brought from another wavevector.", "The remaining notes are on the crystal's structure and ground state.", "Without a U, the gap in r²SCAN of a compound with moments on an open d shell can be several times too narrow."], "on_the_method": {"known_error": "We have no test on magnets or on bands as narrow as its electrons' and holes', whose masses depend strongly on the functional, and whose real carriers often hop as small polarons."}}, "run_times": {"this_property": ["r²SCAN single point with band energies, 6 runs (30 atoms, 64 k-points, spin-polarised): from 15 s (bands at 1 k-point) to 1.8 min (bands at 320 k-points) on 16 vCPUs, summing to 7.0 min.", "BoltzTraP2, band interpolation and Boltzmann transport (30 atoms, 8 bands, 164 irreducible k-points): 4 s on 4 vCPUs (AMD EPYC).", "Together these used 1.9 vCPU-hours."]}}